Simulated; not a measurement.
{"fragment": "CH3O", "formula": "CH3O", "covered_by": "F*, 12 in the cell, or 11.8 a nm²", "face": "Ru(0001)", "about": "Part of a network of reactions for the thermal atomic layer deposition of Ru on itself. The slab was cut from the crystal at rev-vdW-DF2's lattice (a = 2.711, c = 4.276 Å), and is 6.4 Å thick, with its lowest 50% of atoms held. In rev-vdW-DF2's tests of this slab with Cl, CO and an adatom, a finer k-mesh than the energies' moved an energy of adsorption by up to 0.01 eV (0.5%), a wider cell (where the site was the same) by 0.01 eV (0.6%), and more held layers by 0.07 eV (3.3%), where the percentages are of those energies' mean size.", "method": "Plane-wave PAW DFT in our DFT code. rev-vdW-DF2 made the structures and vibrations, from starts that learned potentials proposed, and r²SCAN+rVV10, optB88-vdW and RPBE are single points on those structures. optB88-vdW is close kin to rev-vdW-DF2, so their agreement shows little. RPBE has no dispersion, so it binds large fragments too weakly, to the slab and to each other. A star marks what is adsorbed. Energies are electronic, with no zero-point energy unless they say so. PET-MAD ran with D3 dispersion. The slab is Ru64, with its lowest 32 atoms held, in a cell of 1.02 nm² by 22.5 Å, with a dipole correction. Its k-mesh is 2×2 shifted for structures and 3×3 shifted for energies, which are extrapolated from a Gaussian smearing of 0.2 eV. Each energy had a search for lower electronic states. rev-vdW-DF2's also tested for a magnet, and the other methods have spin only where it found one. In a bond or a structure the slab's atoms are marked (s) and the layer's (l), and z is from the slab's highest atom under the layer alone. Atoms count as bonded within 1.22 times the sum of their covalent radii plus 0.1 Å, and hollows of different stacking aren't told apart. Wavenumbers are with the slab held still, so by the reduced mass the stretch of a bond to one of its atoms is too low, by up to about half where that atom is much the lighter. The layer is held still too, so the stretch of a heavy atom's bond to one of its light atoms can be several times too low. The layer's copies are spectators, and whatever the equation names is added to them. Every structure has that same count, which stay whole on the slab but are arranged anew, and its energy is taken against the layer alone, as its own search arranged it, which needn't be the lowest way. What is added can squeeze the spectators into the rest of a small cell, which can cost more than on a wide face at this coverage. Only a metal atom that is added, bare or in a complex, may bond to spectators, and not if one of its ligands is their like. Any other bond to one counts as another species, and so as another step. Whether such a layer would form, or last at a process's temperature, isn't tested here.", "the_layer_alone_in_rev-vdW-DF2": {"copies_by_their_bonds": {"F to 3 Ru": 8, "F to 1 Ru": 4}}, "known_errors": ["Against 9 binding energies of H, O and small molecules on Ru, Rh and Ir, derived from measurements, the mean absolute error was 0.33 eV (29% of the mean size) in rev-vdW-DF2, 0.49 (43%) in r²SCAN+rVV10, 0.33 (29%) in optB88-vdW and 0.29 (25%) in RPBE. In rev-vdW-DF2, all of them were too strong. RPBE's error is mostly that of NH₃ and two alkanes, which it binds too weakly or not at all. In rev-vdW-DF2, 7 differences between them of over 0.2 eV (0.61 on average) were 25% off, and 100% had the right sign. So rev-vdW-DF2 missed our pass mark (0.2 eV and 25%, with differences under 50% off and 85% right in sign). Trends between faces are barely tested. No measured case had a halogen, a precursor or a large ligand, or was on Mo or a compound.", "That check is of clean faces. Among spectators only two values were checked, water's binding among O on Ru and CO's barrier to burning among O on Rh (with 0.44 of a layer, against the measured 0.5), and the mean absolute error was 0.18 eV (20% of the mean size) in rev-vdW-DF2, 0.33 (37%) in r²SCAN+rVV10, 0.18 (21%) in optB88-vdW and 0.27 (30%) in RPBE. These are too few for a pass.", "A lower arrangement may exist. A fragment that is no step's reactant has seldom had such a start.", "Of 161 random states and tops on covered faces, a search twice as long from another seed found one lower by over 0.1 eV for 29 (18%), by 1.12 eV at most, and only a higher one for 25. It found one for 1 of the 2 that had none.", "In 14 random cases with no spin in the narrower cells, VASP's r²SCAN+rVV10 gave the saddles' heights over their two ends within 0.008 eV of this program's on average (1.0% of their mean size), and 0.04 eV at worst."], "search": "The learned potential PET-MAD relaxed 72 starts, and then 32 changes to the lowest. Some were set aside, as it broke up (1 start). Another learned potential relaxed the lowest again. DFT relaxed 5 of the proposed structures.", "reaction": "CH4(g) + H2O(g) → CH3O* + 1.5 H2(g)", "its_energy_eV": {"covered": {"rev-vdW-DF2": 0.67, "r²SCAN+rVV10": 0.56, "optB88-vdW": 0.61, "RPBE": 1.89, "range": "1.33 eV, 143% of their mean size (0.11 eV without RPBE)", "signs": "agree"}, "clean": {"rev-vdW-DF2": 0.34, "r²SCAN+rVV10": 0.32, "optB88-vdW": 0.28, "RPBE": 1.18}}, "rise_from_the_clean_face_eV": {"rev-vdW-DF2": 0.33, "r²SCAN+rVV10": 0.24, "optB88-vdW": 0.34, "RPBE": 0.71, "range": "0.47 eV, 116% of their mean size (0.10 eV without RPBE)", "signs": "agree"}, "in_rev-vdW-DF2": {"bonded": "O to 3 Ru", "bonded_on_the_clean_face": "O to 3 Ru", "bonds_to_the_slab_Å": {"O5–Ru(s)": [2.07, 2.07, 2.08]}, "own_bonds_Å": {"C1–H2": 1.1, "C1–H3": 1.1, "C1–H4": 1.1, "C1–O5": 1.48}, "bader_charge_e": -0.28, "bader_charges_e": {"C1": 0.35, "H2": 0.11, "H3": 0.11, "H4": 0.11, "O5": -0.96}, "work_function_eV": {"the_layer_alone": 7.5, "with_it": 6.9}, "wavenumbers_cm-1": "157 165 194 327 407 421 845 1127 1132 1398 1410 1417 2964 3072 3078", "to_the_nearest_spectators_Å": ["H2–F(l) 2.27", "H4–F(l) 2.37", "H3–F(l) 2.51"], "structure_Å": "C1 0.00 0.00 2.70; H2 0.88 0.57 3.02; H3 0.05 -1.05 3.01; H4 -0.94 0.47 3.01; O5 0.01 0.01 1.22; Ru(s) -0.02 1.67 -0.01; Ru(s) 1.47 -0.85 0.01; Ru(s) -1.44 -0.87 0.03; F(l) 2.37 1.80 1.83; F(l) -2.66 1.65 1.88; F(l) 0.20 -3.27 1.84"}, "run_times": ["a search for a fragment's layers with the learned potential PET-MAD (88 atoms): 1,569 s on 16 vCPUs (AMD EPYC).", "anneals by molecular dynamics, and relaxations with a learned potential, and not DFT (76 atoms): 120 s on one shared H100.", "relaxations with a learned potential, and not DFT, 2 runs (76 to 81 atoms): 2 s each on one shared H100.", "rev-vdW-DF2 relaxation of a slab in our DFT code, 9 runs (76 to 81 atoms): 44 to 215 s each on 16 vCPUs (AMD EPYC, Intel Xeon).", "rev-vdW-DF2 single point on a slab in our DFT code, with a search for lower electronic states, 3 runs (76 to 81 atoms): 32 to 321 s each on 16 vCPUs (AMD EPYC, Intel Xeon).", "a search for a fragment's poses with the learned potential PET-MAD (69 atoms): 95 s on 16 vCPUs (AMD EPYC).", "a search for a fragment's poses among spectators with the learned potential PET-MAD (81 atoms): 342 s on 16 vCPUs (Intel Xeon).", "r²SCAN+rVV10 single point on a slab in our DFT code, with a search for lower electronic states, 2 runs (76 to 81 atoms): 122 to 155 s each on 16 vCPUs (AMD EPYC).", "optB88-vdW single point on a slab in our DFT code, with a search for lower electronic states, 2 runs (76 to 81 atoms): 39 to 183 s each on 16 vCPUs (AMD EPYC, Intel Xeon).", "RPBE single point on a slab in our DFT code, with a search for lower electronic states, 2 runs (76 to 81 atoms): 35 to 53 s each on 16 vCPUs (AMD EPYC).", "rev-vdW-DF2 force constants of an adsorbate by finite differences in our DFT code (81 atoms): 556 s on 16 vCPUs (AMD EPYC)."]}